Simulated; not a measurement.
{"formula": "Ba3NiSb2O9", "space_group": "P6_3/mmc", "property": "altermagnetism and spin splitting", "method": {"name": "r²SCAN+U (U = 2.4 eV on Ni)", "program": "dft", "known_error": "Its classing of a given order agreed with a second analysis for all 137 antiferromagnets in our tests, so it is as sure as the calculated order and structure."}, "notes": ["These values belong to the calculated collinear order, which may well not be the real one, and another order would have others.", "The values leave out spin–orbit coupling.", "The remaining notes are on the crystal's structure and ground state.", "A non-collinear magnetic order, of which none was calculated, may be lower.", "In our tests on oxides of divalent Mn or Ni, the gap in r²SCAN with a U was mostly too narrow, by up to 1.8 eV.", "r²SCAN+U can choose the wrong magnetic order, or give one to a crystal that really has none."], "structure": {"cell": {"a": 5.85, "c": 14.449}, "sites": [["Ba", "2b", 0, 0, 0.25], ["Ba", "4f", "1/3", "2/3", 0.0878], ["Ni", "2a", 0, 0, 0], ["Sb", "4f", "1/3", "2/3", 0.6513], ["O", "6h", 0.5183, 0.0366, 0.25], ["O", "12k", 0.1688, 0.3376, 0.5838]], "relaxed_in": "r²SCAN+U (U = 2.4 eV on Ni)", "starting_structure": "a calculated one from the Materials Project"}, "values": {"is_altermagnet": false, "largest_spin_moment_within_a_sphere_μB": 1.73, "best_other_order_less_best_altermagnet_meV_per_magnetic_atom": -9.0}, "ground_state": {"method": "r²SCAN+U", "program": "dft", "energy_above_hull_meV_per_atom": 0, "magnetic_order": "antiferromagnetic"}, "notes_on_the_results": {"notes": ["In the calculated order, spins are opposed in 2/3 of the Ni–Ni pairs at 5.85 Å and in all at 7.22 Å. The real crystal's pattern can be another.", "It isn't an altermagnet, since a translation takes one spin's atoms to the other's, which makes the two spins' bands the same at every k-point. Of the orders that were searched, the best altermagnet lies 9 meV per Ni higher. That compares the best order of each sort on the structure and k-points of the search's rougher runs, and so leaves out what each gains by relaxing."]}}